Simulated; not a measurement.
{"formula": "ErCo3Ga2", "space_group": "P6/mmm", "property": "electric field gradients and quadrupole couplings", "method": {"name": "r²SCAN", "program": "our DFT code", "known_error": "In our tests on 74 crystals, none a known magnet or with a U, 83 quadrupole couplings lay typically 10% from the measured ones, but small ones can be far off, and in four salts with nearly degenerate d orbitals Fe's Mössbauer splittings were mostly 1.6 to 3 times too large."}, "notes": ["The gradients are for atoms at rest. Vzz is the tensor's principal value of largest size. A coupling is the size of eQVzz/h, for the isotope's tabulated quadrupole moment Q (Stone, IAEA, INDC(NDS)-0833, 2021). A site's number counts its element's sites in the structure's order.", "The gradients are those of the magnetic state, whose order, uneven filling of the orbitals or slight distortion can give a site a gradient or an asymmetry that the structure's symmetry forbids. Where it makes a site's atoms differ, the largest is given. An NQR line leaves out the hyperfine field of that order, which would split it.", "In our tests on five metals of lanthanides with 4f in the core, each relaxed in both codes, our DFT code's and VASP's gradients at atoms other than the lanthanide and Pt differed by up to a quarter, and small ones and their asymmetries by more.", "Any hyperfine field from the 4f moments of Er is left out.", "The remaining notes are on the crystal's structure and ground state.", "Er is calculated as trivalent, with its 4f electrons held in the core, so their moment and levels are left out. Its PAW file is pslibrary's, regenerated with an added f projector that was set by agreement with VASP.", "r²SCAN puts the magnetic metals Cr, Fe and Co too low in energy beside many of their compounds, so one that has been made can seem unstable, most of all where that element is among its competing phases.", "r²SCAN can give a metal moments that are too large, or that the real one lacks, and can choose the wrong order."], "caution": "Some of these results are doubtful; see the notes after them.", "structure": {"cell": {"a": 8.722, "c": 3.975}, "sites": [["Er", "1a", 0, 0, 0], ["Er", "2d", "1/3", "2/3", 0.5], ["Co", "3f", 0.5, 0, 0], ["Co", "6l", 0.1852, 0.3704, 0], ["Ga", "6k", 0.3078, 0, 0.5]], "relaxed_in": "r²SCAN", "starting_structure": "a calculated one from the Materials Project"}, "values": {"sites": {"Er1": {"Vzz_1e21_V_per_m2": null}, "Er2": {"Vzz_1e21_V_per_m2": null}, "Co1": {"Vzz_1e21_V_per_m2": 2.06, "asymmetry": 0.99, "isotope": "59Co", "quadrupole_coupling_size_MHz": 20.9, "highest_NQR_line_MHz": 4.0}, "Co2": {"Vzz_1e21_V_per_m2": -1.2, "asymmetry": 0.58, "isotope": "59Co", "quadrupole_coupling_size_MHz": 12.1, "highest_NQR_line_MHz": 2.51}, "Ga": {"Vzz_1e21_V_per_m2": -10.0, "asymmetry": 0.83, "Vzz_axis": "along c", "isotope": "69Ga", "quadrupole_coupling_size_MHz": 41.4, "highest_NQR_line_MHz": 22.9}}}, "ground_state": {"method": "r²SCAN", "program": "our DFT code", "energy_above_hull_meV_per_atom": 34, "magnetic_order_without_4f_moments": "antiferromagnetic"}, "notes_on_the_results": {"notes": ["In 10²¹ V/m², Vzz comes out as +27.6 (asymmetry 0.00) at Er1 and −7.97 (asymmetry 0.00) at Er2. That isn't given as a value, since the 4f electrons are frozen as a round shell, which leaves out their own gradient.", "By Löwdin's projections, Ga's p orbital along the axis of Vzz holds 1.01 electrons, and the two across it 0.79 each on average. These counts move charge from anions to cations, so they compare only between sites with like neighbours, and to about 0.03 electron. In our tests such counts followed large changes of a gradient, but not always those of about 10%.", "At Co1 and Co2, a coarser mesh of k-points may change the gradient by up to a quarter, or by 0.04 × 10²¹ V/m² where it is small.", "Where the asymmetry is near 1, Vzz's sign and axis say little.", "The remaining notes are on the crystal's structure and ground state.", "Another structure of this formula, one built by analogy with a form of TbCo₃Ga₂, in space group P-62m, lies 16 meV per atom below the crystal."]}, "run_times": {"this_property": ["Our DFT code, r²SCAN single point with electric field gradients, 2 runs (36 atoms, spin-polarised): 62 s (150 k-points) and 86 s (252 k-points) on 16 vCPUs (AMD EPYC).", "Our DFT code, r²SCAN single point (36 atoms, 324 k-points, spin-polarised): 2.6 min on 16 vCPUs (AMD EPYC).", "Together these used 81 vCPU-minutes."]}}